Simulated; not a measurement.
{"capacitor": "A film of wurtzite Al₀.₆₇Sc₀.₃₃N (0001), 8 cation planes thick, at the polar bulk's lattice, between N-ended VN(111) electrodes", "model": "It's a periodic stack at 0 K, which starts as one domain with abrupt, coherent interfaces, though the search may move their outermost anions. One slab of the electrode joins the film's top to the next image's bottom, which shorts the capacitor. The cell's area is 27.6 Å², each plane has 3 of the film's cations, and the electrodes are strained onto it. The alloy is one ordered arrangement, with the same composition in every layer, and its rarer cations in zigzag chains of neighbours across the film, so its gap can differ from a random alloy's. Unless a change is named, the film starts stoichiometric, in whole bilayers. Polarisation is counted from the flat, layered form's, so it points to the metal-polar face.", "method": "Plane-wave PAW DFT in VASP 6.6.1 at 520 eV, with 6 irreducible k-points, Gaussian smearing of 0.15 eV and no spin. For each face the learned potential PET-MAD proposed structures, from a basin-hopping search of the registry and the outermost atoms' places, at one orientation of the electrode. Where it found several low ones, they were ranked by three DFT steps each, in a film of 6 cation planes whose middle was held as in the bulk. The whole stack's atoms and its third cell vector were then relaxed in r²SCAN+rVV10, with PET-MAD proposing the steps. Every other method is a single point on that structure. A barrier is the distance from the Fermi level to the film's band edge, extrapolated to its outermost cations along the straight line of the electrostatic potential at its middle's atoms, whose slope is the field. In a polar (001) fluorite that line is fitted with a tail from each face, which falls to 31% a plane, so its field is the one that the middle would have without the faces' distortions. r²SCAN+rVV10's edges are those of a crystal that repeats the film's middle, on a Γ-centred mesh and without spin–orbit coupling. Each other method's edges are those, moved by its difference from r²SCAN+rVV10 in the bulk. r²SCAN+rVV10, PBEsol, LDA and RPBE, whose gaps are too small, are each self-consistent in the whole stack. The values with HSE06's edges keep r²SCAN+rVV10's potential and Fermi level in the stack. The polarisation is the Berry phase of the crystal that repeats the middle, and the displacement field adds the electrons' response to the film's field, by PBEsol's optical permittivity. A layer's offset is null where it lacks a fifth or more of the bulk's anions. A contact is a pair within 1.2 times the sum of its covalent radii, and isn't a bond where anions lie between two metals.", "known_errors": "These ideal interfaces miss our marks against measured ones, which are rough, oxidised and full of defects. Our 52 barriers with HSE06's edges are a mean of 0.6 eV (28%) off, counting three that we couldn't calculate as wholly wrong, and their changes between electrodes 0.47 eV (94%), with 71% of signs right. In GaN the Fermi level always came out too near the valence band, by up to 1.2 eV. In our own tests, HSE06 in the whole stack differed from its edges alone by a mean of 0.15 eV, and by up to 0.7 (25%). An electrode twice as thick moved two stacks' barriers by up to 0.07 eV (3%), and Quantum ESPRESSO matched VASP's PBEsol barriers to a mean of 0.01 eV (under 1%). The barriers' changes on switching also miss our mark. Eight are a mean of 0.7 eV (130%) from measured ones, which is worse than guessing no change. SrRuO₃'s screening length on BaTiO₃ is 2.1 and 3.4 times two measured ones. An electrode twice as thick moved two stacks' changes by 0.05 eV (14 and 10%). Faces of nearly the same energy can have very different barriers, and the search can miss a lower one. Between HfO₂, Hf₀.₅Zr₀.₅O₂ and ZrO₂ on one electrode, beyond the usual shift between those films, 30% of the barriers differed by over 0.25 eV (14% of their mean), and the worst by 2.5 eV, which can reverse the change on switching. So such a difference may come from the face that was found, and not from the film or electrode.", "the_film's_bulk": {"lattice": "stress-free", "atoms_in_its_cell": 12, "that_cell's_r²SCAN+rVV10_edges_A": [5.636, 5.657, 4.96], "angles_deg": [90.0, 90.0, 119.9], "gaps_eV": {"r²SCAN+rVV10": 3.28, "PBEsol": 2.8, "LDA": 2.75, "RPBE": 2.94, "TASK": 3.93, "HSE06": 4.2}, "the_polar_phase's_r²SCAN+rVV10_polarisation_across_the_film_uC_per_cm2": 106.3, "its_PBEsol_optical_permittivity": 5.7}, "the_electrodes": {"crystal": "rock-salt VN", "face": "N-ended VN(111)", "r²SCAN+rVV10_bulk_a_b_c_A": [4.097, 4.097, 4.097], "principal_strains_to_fit_the_film_percent": [-2.3, -2.7], "atomic_planes": 9, "atoms_in_its_first_plane": {"N": 4}}, "on_switching": {"about": "The downward state is the upward one inverted. Each polarity has its own lowest interfaces, so these include any change in their bonding or registry, which a real electrode may not follow. The effective screening length is ε₀ times the barrier's change over the displacement field's, and is negative where that bonding outweighs the imperfect screening.", "either_electrode": {"electron_barrier_with_the_polarisation_pointing_away_less_towards_it_eV": {"the_methods_agree_in_sign": "too close to tell", "r²SCAN+rVV10_with_spin": -0.02}}}, "polarised_upwards": {"outcome": "It stays polar, with 98% of the bulk's polarisation across its middle.", "between_the_outermost_cation_planes_A": 17.34, "barriers_at_the_bottom_and_top_eV": {"HSE06's edges on r²SCAN+rVV10's line-up": {"for_electrons": [2.63, 2.57], "for_holes": [1.48, 1.53]}, "r²SCAN+rVV10": {"for_electrons": [2.29, 2.23], "for_holes": [0.9, 0.96]}, "PBEsol": {"for_electrons": [1.92, 1.88], "for_holes": [0.78, 0.83]}, "LDA": {"for_electrons": [1.89, 1.85], "for_holes": [0.76, 0.8]}, "RPBE": {"for_electrons": [2.05, 1.99], "for_holes": [0.8, 0.85]}, "PBEsol_on_a_finer_k-mesh": {"for_electrons": [1.92, 1.87], "for_holes": [0.78, 0.83]}, "r²SCAN+rVV10_with_spin": {"for_electrons": [2.31, 2.33], "for_holes": [0.88, 0.86]}}, "r²SCAN+rVV10_in_the_middle": {"upward_polarisation_of_its_structure_at_no_field_uC_per_cm2": 104.6, "upward_displacement_field_uC_per_cm2": 104.4, "strain_across_the_film_percent": 0.0}, "r²SCAN+rVV10_cation_planes_from_the_bottom": {"height_A": [0.0, 2.46, 4.95, 7.43, 9.91, 12.38, 14.83, 17.34], "cations'_offset_above_their_layer's_anions_A": [0.39, 0.5, 0.5, 0.5, 0.5, 0.48, 0.49, 0.54], "that_offset_in_the_bulk_A": [0.5, 0.5, 0.5, 0.5, 0.5, 0.5, 0.5, 0.5], "states_at_the_Fermi_level_per_eV_and_cation": [0.0062, 0.00099, 0.0001, 2.8e-05, 7.4e-05, 0.00019, 0.002, 0.008], "cations'_mean_Bader_charge_e": [2.23, 2.24, 2.23, 2.23, 2.23, 2.23, 2.23, 2.25]}, "r²SCAN+rVV10_interfaces": {"bottom": {"outermost_cations_to_the_electrode's_first_plane_A": 2.47, "that_plane's_buckling_A": 0.28, "outermost_non-metals'_heights_beyond_those_cations_A": {"N": [-0.04, 0.38, 0.84]}, "contacts_from_the_film_to_the_electrode": [{"pair": "N–N", "per_nm2": 3.6, "shortest_and_mean_A": [1.44, 1.44]}, {"pair": "N–V", "per_nm2": 3.6, "shortest_and_mean_A": [1.8, 1.8]}, {"pair": "Sc–N", "per_nm2": 3.6, "shortest_and_mean_A": [2.52, 2.52]}, {"pair": "Al–V", "per_nm2": 7.2, "shortest_and_mean_A": [2.86, 2.91]}, {"pair": "Sc–V", "per_nm2": 7.2, "shortest_and_mean_A": [2.92, 3.23]}], "Bader_charge_of_the_electrode's_nearer_half_e_per_nm2": -0.05, "outermost_non-metals'_mean_Bader_charges_e": {"N": -1.77}, "search": "PET-MAD relaxed 192 structures, and DFT tried 4. In J/m² over the chosen one they had 0.21, 0.36, 0.00, 0.00 in r²SCAN+rVV10, roughly, and -0.10, -0.04, 0.00, 0.01 on PET-MAD."}, "top": {"outermost_cations_to_the_electrode's_first_plane_A": 2.01, "that_plane's_buckling_A": 0.09, "outermost_non-metals'_heights_beyond_those_cations_A": {"N": [-0.54, -0.54, -0.53]}, "contacts_from_the_film_to_the_electrode": [{"pair": "Al–N", "per_nm2": 3.6, "shortest_and_mean_A": [1.95, 1.95]}, {"pair": "Sc–N", "per_nm2": 10.9, "shortest_and_mean_A": [2.34, 2.35]}, {"pair": "Al–V", "per_nm2": 3.6, "shortest_and_mean_A": [3.1, 3.1]}, {"pair": "Sc–V", "per_nm2": 10.9, "shortest_and_mean_A": [3.27, 3.28]}], "Bader_charge_of_the_electrode's_nearer_half_e_per_nm2": -5.54, "outermost_non-metals'_mean_Bader_charges_e": {"N": -2.2}, "search": "PET-MAD relaxed 192 structures, and DFT tried 4. In J/m² over the chosen one they had 0.00, 0.08, 0.22, 0.26 in r²SCAN+rVV10, roughly, and 0.00, 0.01, 0.06, 0.23 on PET-MAD."}}, "r²SCAN+rVV10_structure": {"formula": "N44Sc8Al16V16", "cell_A": [[5.636, 0.0, 0.0], [-2.818, 4.905, 0.0], [0.141, -1.668, 31.251]], "atoms_x_y_z_A": "V 4.47 1.72 -6.11; V 2.97 4.13 -5.89; V 0.33 4.08 -5.89; V 1.68 1.81 -5.87; N 1.66 0.06 -4.83; N 4.48 0.11 -4.81; N 0.22 2.49 -4.80; N 3.09 2.51 -4.79; V -1.16 3.27 -3.61; V 3.13 0.88 -3.55; V 0.21 0.91 -3.54; N 1.68 1.57 -2.56; N 0.19 4.17 -2.55; N 3.14 4.23 -2.48; N 4.48 1.76 -2.28; V 1.67 3.29 -2.18; N 4.48 1.88 -0.84; N 1.69 3.20 -0.38; Sc -0.03 0.12 -0.11; N 1.94 0.08 0.04; Al -0.13 3.33 0.05; Al 2.76 1.70 0.06; N 0.05 3.07 1.89; N 2.94 1.87 1.90; N 5.42 0.04 2.08; Sc 1.91 0.03 2.32; Al 1.83 3.26 2.49; Al 4.66 1.69 2.56; N 1.76 3.14 4.37; N 4.58 1.79 4.43; N 2.00 0.02 4.55; Sc 5.56 0.01 4.89; Al -0.01 3.25 4.98; Al 2.79 1.69 4.98; N 0.06 3.15 6.87; N 2.87 1.80 6.87; N 5.47 0.02 7.05; Sc 1.91 0.02 7.39; Al 4.66 1.70 7.44; Al 1.84 3.25 7.46; N 4.58 1.80 9.32; N 1.76 3.15 9.34; N 1.99 0.02 9.58; Sc 5.52 0.03 9.86; Al -0.01 3.23 9.94; Al 2.81 1.72 9.94; N 0.07 3.11 11.81; N 2.91 1.83 11.81; N 5.45 0.03 12.05; Sc 1.94 0.02 12.24; Al 1.84 3.23 12.42; Al -0.98 1.71 12.47; N 1.76 3.12 14.30; N 2.05 0.02 14.34; N 4.59 1.81 14.39; Sc 2.80 4.89 14.70; Al 0.00 3.31 14.90; Al 2.76 1.66 14.90; N 0.03 3.21 16.80; N 2.81 1.76 16.80; N 5.49 0.00 16.81; Al 4.66 1.66 17.02; Al 1.84 3.30 17.34; Sc 1.84 0.03 17.66; N 1.85 3.29 19.29; N 0.46 0.87 19.35; N 3.25 0.83 19.38; N -1.00 3.32 19.39; V 4.68 1.65 20.11; V 1.84 1.77 20.46; V 0.47 4.09 20.47; V 3.22 4.08 20.49; N 4.67 0.09 21.56; N 0.42 2.40 21.62; N 3.26 2.46 21.68; N 1.84 0.01 21.73; V -0.87 3.20 22.79; V 1.78 3.39 22.81; V 3.36 0.77 22.83; V 0.31 0.74 22.88; N 1.81 1.65 24.01; N 3.25 4.07 24.08; N 0.36 4.10 24.10; N 4.63 1.71 24.11"}}, "notes_on_the_results": {"doubts": ["In this stack, the bottom electrode's plane 2, counted from the film, rearranged, with atoms 0.6 Å (rms) from its crystal's sites.", "In this stack, spin moves r²SCAN+rVV10's barriers by up to 0.098 eV (3.0% of its gap), and the voltage across the film from -0.054 to 0.023 V (by 142%)."]}, "run_times": ["r²SCAN+rVV10 relaxation of the film's bulk crystal in VASP (12 atoms): 1,844 s on 32 vCPUs (AMD EPYC).", "r²SCAN+rVV10, PBEsol, LDA, RPBE, TASK band edges of the film's bulk crystal in VASP (12 atoms): 82 s on 32 vCPUs (Intel Xeon).", "HSE06 band edges of the film's bulk crystal in VASP (12 atoms): 927 s on 32 vCPUs (AMD EPYC).", "r²SCAN+rVV10 Berry phases and PBEsol optical permittivity of the film's bulk crystal in VASP (12 atoms): 672 s on 32 vCPUs (AMD EPYC).", "r²SCAN+rVV10 relaxation of an electrode's bulk crystal in VASP (8 atoms): 736 s on 16 vCPUs (AMD EPYC).", "search for an interface's structure with the learned potential PET-MAD, 2 runs (60 atoms): 236 to 294 s each on 32 vCPUs (AMD EPYC, Intel Xeon).", "first relaxation of a capacitor with the learned potential PET-MAD, 8 runs (72 to 84 atoms): 13 to 19 s each on 8 vCPUs (AMD EPYC).", "r²SCAN+rVV10 relaxation of a capacitor in VASP, with steps from PET-MAD, 9 runs (72 to 84 atoms): 1,111 to 3,281 s each on 32 vCPUs (AMD EPYC, Intel Xeon).", "r²SCAN+rVV10 single point of a capacitor in VASP, with Bader charges by critic2 (84 atoms): 822 s on 32 vCPUs (AMD EPYC).", "PBEsol, LDA, RPBE single points of a capacitor in VASP (84 atoms): 692 s on 32 vCPUs (AMD EPYC).", "PBEsol single point of a capacitor in VASP (84 atoms): 739 s on 32 vCPUs (AMD EPYC).", "r²SCAN+rVV10 single point of a capacitor with spin in VASP (84 atoms): 3,214 s on 32 vCPUs (AMD EPYC).", "single points of a capacitor in VASP, with no result: 714 s on 32 vCPUs (Intel Xeon).", "r²SCAN+rVV10 band edges and Berry phase of a crystal that repeats the film's middle in VASP (12 atoms): 91 s on 32 vCPUs (AMD EPYC)."]}